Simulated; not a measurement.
{"formula": "Sr2V2O7", "space_group": "P-1", "property": "electronic permittivity and Born charges", "method": {"name": "HSE06 perturbation theory, with the ions held, on the structure from r²SCAN", "program": "dft", "known_error": "In our tests of HSE06 on 19 crystals without moments, the electronic permittivity was typically 2% from the measured one, and at worst 35% too low."}, "notes": ["The indices and the reflectance, at normal incidence, hold well below the gap and above the vibrations, and the polarisability is by Clausius and Mossotti's relation. A single permittivity is a mean over directions, and the single index and the reflectance follow from the mean electronic permittivity. The principal indices are listed lowest first, and the birefringence is their spread.", "Tensors have x along a and y in the plane of a and b, and a Born tensor is that of the atom at its site's listed position, with a row for each direction of the field. An element's sites are numbered in the structure's order.", "The structure's stability wasn't tested in HSE06.", "The remaining notes are on the crystal's structure and ground state.", "In our tests on thirteen oxides of pentavalent V, the gap in r²SCAN was from 13% narrower than the measured one to 30% wider, and more often wider."], "values": {"electronic_permittivity": 3.28, "refractive_index": 1.81, "principal_refractive_indices": [1.795, 1.803, 1.838], "birefringence": 0.044, "reflectance_below_the_gap": 0.083, "electronic_polarisability_Å3_per_formula_unit": 16.5, "electronic_permittivity_tensor": [[3.26, -0.01, -0.05], [-0.01, 3.23, -0.02], [-0.05, -0.02, 3.35]], "born_charges_e": [{"site": "Sr1", "mean": 2.76, "tensor": [[2.61, -0.37, 0.09], [-0.03, 2.91, -0.18], [-0.03, -0.24, 2.77]]}, {"site": "Sr2", "mean": 2.76, "tensor": [[2.69, 0.37, 0.15], [-0.03, 2.71, 0.11], [0.16, 0.23, 2.88]]}, {"site": "Sr3", "mean": 2.67, "tensor": [[2.77, 0.23, -0.22], [-0.14, 2.54, 0.35], [-0.33, 0.1, 2.72]]}, {"site": "Sr4", "mean": 2.68, "tensor": [[2.92, -0.08, -0.16], [0.07, 2.49, -0.11], [-0.33, 0.01, 2.64]]}, {"site": "V1", "mean": 3.6, "tensor": [[3.89, 0.38, 0.13], [-0.23, 3.25, -0.37], [0.26, 0.27, 3.65]]}, {"site": "V2", "mean": 3.54, "tensor": [[3.23, 0, -0.45], [-0.19, 3.72, -0.23], [0.09, -0.24, 3.69]]}, {"site": "V3", "mean": 3.57, "tensor": [[3.3, -0.3, 0.09], [0.15, 3.61, 0.09], [-0.48, -0.03, 3.8]]}, {"site": "V4", "mean": 3.55, "tensor": [[3.65, -0.37, -0.23], [0.31, 3.19, 0.08], [0.05, -0.46, 3.81]]}, {"site": "O1", "mean": -1.86, "tensor": [[-2.36, -1.08, 0.41], [-0.77, -1.83, 0.18], [0.43, 0.33, -1.39]]}, {"site": "O2", "mean": -1.75, "tensor": [[-2.47, -0.49, 0.81], [-0.61, -1.19, 0.44], [0.8, 0.34, -1.59]]}, {"site": "O3", "mean": -1.62, "tensor": [[-1.19, 0.49, -0.3], [0.68, -2.32, 0.82], [-0.43, 0.66, -1.35]]}, {"site": "O4", "mean": -2.0, "tensor": [[-1.23, -0.29, 0.18], [-0.27, -1.88, 1.56], [0.29, 1.6, -2.9]]}, {"site": "O5", "mean": -1.75, "tensor": [[-1.81, 0.3, -0.92], [0.31, -1.06, 0.56], [-0.79, 0.47, -2.37]]}, {"site": "O6", "mean": -1.81, "tensor": [[-2.08, 0.46, 0.64], [0.44, -1.43, -0.54], [0.6, -0.66, -1.93]]}, {"site": "O7", "mean": -1.57, "tensor": [[-1.33, -0.3, -0.41], [-0.51, -1.83, -0.65], [-0.63, -0.6, -1.56]]}, {"site": "O8", "mean": -1.85, "tensor": [[-1.93, -0.79, 0.55], [-0.9, -2.07, 0.55], [0.64, 0.69, -1.56]]}, {"site": "O9", "mean": -2.0, "tensor": [[-1.89, 0.23, -1.47], [0.28, -1.32, 0.17], [-1.58, 0.3, -2.8]]}, {"site": "O10", "mean": -1.89, "tensor": [[-1.91, 0.79, 0.17], [1.03, -2.35, -0.47], [0.33, -0.41, -1.41]]}, {"site": "O11", "mean": -1.7, "tensor": [[-1.02, -0.46, -0.15], [-0.69, -2.49, -0.77], [-0.23, -0.82, -1.59]]}, {"site": "O12", "mean": -1.74, "tensor": [[-2.42, 0.83, 0.83], [0.58, -1.14, -0.25], [0.78, -0.29, -1.66]]}, {"site": "O13", "mean": -1.88, "tensor": [[-2.32, 0.79, 0.64], [0.96, -1.79, -0.47], [0.81, -0.5, -1.53]]}, {"site": "O14", "mean": -1.71, "tensor": [[-1.08, -0.33, -0.38], [-0.44, -1.72, -0.87], [-0.43, -0.73, -2.32]]}]}, "structure": {"cell": {"a": 7.051, "b": 7.098, "c": 12.981, "alpha": 99.21, "beta": 93.59, "gamma": 90.84}, "sites": [["Sr", "2i", 0.0751, 0.3419, 0.3444], ["Sr", "2i", 0.2469, 0.7335, 0.1536], ["Sr", "2i", 0.329, 0.2857, 0.6389], ["Sr", "2i", 0.3656, 0.874, 0.862], ["V", "2i", 0.1581, 0.8188, 0.4172], ["V", "2i", 0.1649, 0.196, 0.0891], ["V", "2i", 0.2205, 0.3987, 0.8909], ["V", "2i", 0.4453, 0.802, 0.6132], ["O", "2i", 0.0088, 0.3266, 0.5455], ["O", "2i", 0.0075, 0.8715, 0.8407], ["O", "2i", 0.0495, 0.9711, 0.3505], ["O", "2i", 0.0732, 0.2826, 0.9722], ["O", "2i", 0.0742, 0.4341, 0.7887], ["O", "2i", 0.3004, 0.6747, 0.3405], ["O", "2i", 0.3013, 0.3628, 0.1651], ["O", "2i", 0.3025, 0.6585, 0.6705], ["O", "2i", 0.3042, 0.9362, 0.5304], ["O", "2i", 0.3089, 0.0091, 0.0534], ["O", "2i", 0.3132, 0.6032, 0.9575], ["O", "2i", 0.3842, 0.3183, 0.4508], ["O", "2i", 0.3914, 0.2525, 0.8405], ["O", "2i", 0.4587, 0.034, 0.2901]], "relaxed_in": "r²SCAN", "starting_structure": "a calculated one from the Materials Project"}, "ground_state": {"method": "r²SCAN", "program": "dft", "energy_above_hull_meV_per_atom": 0, "magnetic_order": "none"}, "run_times": {"this_property": ["HSE06 single point (44 atoms, 4 k-points): 3.4 min on 16 vCPUs (AMD EPYC).", "HSE06 DFPT permittivity and Born charges with their ground state (44 atoms, 4 k-points): 7.6 min on 16 vCPUs (AMD EPYC).", "Together these used 2.9 vCPU-hours."]}}